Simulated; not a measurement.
{"series": "Loss of F from MHF3 as a radical, in the gas", "what_changes": "the central atom, M", "about": "These values are gathered from the members' own records, and the series may have further members that aren't given here. A pair of members is compared in the methods that have both. The methods disagree on it if two put it in opposite orders, each by more than any stated margin, and it's otherwise too close to tell if one is within that margin. Signs are counted likewise. A percentage is null where the mean size is within the margin. Agreement between methods doesn't show that they're right.", "quantities": [{"quantity": "the reaction's enthalpy at 298 K, in kJ/mol", "methods_and_checks": ["Single points, in Gaussian bases, on PBE0-D3(BJ) structures, with shared vibrational and spin–orbit terms. CCSD(T) is in a triple-zeta basis, with MP2's correction to quadruple zeta. A member may never have been made. The check that follows covers only the members that are marked as within it. On 36 measured main-group bond enthalpies (nearly all to H, halogens or alkyls, and none of them to Ga or In), ωB97M-V is off by a mean of 10 kJ/mol (3.1%), and passes the marks that were set beforehand."], "members": [{"member": "CHF3", "note": "It's within the check.", "ωB97M-V": 530.1, "PBE0-D3(BJ)": 514.6, "r²SCAN-D4": 513.7, "ωB97M(2)": 527.6, "CCSD(T)": 527.9}, {"member": "SiHF3", "note": "It's within the check.", "ωB97M-V": 679.7, "PBE0-D3(BJ)": 652.8, "r²SCAN-D4": 663.3, "ωB97M(2)": 677.0, "CCSD(T)": 684.8}, {"member": "GeHF3", "note": "It's within the check.", "ωB97M-V": 527.3, "PBE0-D3(BJ)": 516.7, "r²SCAN-D4": 523.9, "ωB97M(2)": 535.2, "CCSD(T)": 540.7}], "agreement": {"margin": 4.0, "all methods": {"on_each_member's_sign": {"agree": 3, "disagree": 0}, "on_each_pair's_order": {"agree": 2, "disagree": 0, "too_close_to_tell": 1}}, "PBE0-D3(BJ) against ωB97M-V": {"on_each_member's_sign": {"agree": 3, "disagree": 0}, "on_each_pair's_order": {"agree": 2, "disagree": 0, "too_close_to_tell": 1}, "mean_difference": -17.7, "mean_absolute_difference_as_percent_of_the_mean_size": 3.1, "mean_absolute_difference_in_changes_between_members_as_percent_of_their_mean_size": 10.7}, "r²SCAN-D4 against ωB97M-V": {"on_each_member's_sign": {"agree": 3, "disagree": 0}, "on_each_pair's_order": {"agree": 2, "disagree": 0, "too_close_to_tell": 1}, "mean_difference": -12.1, "mean_absolute_difference_as_percent_of_the_mean_size": 2.1, "mean_absolute_difference_in_changes_between_members_as_percent_of_their_mean_size": 8.5}, "ωB97M(2) against ωB97M-V": {"on_each_member's_sign": {"agree": 3, "disagree": 0}, "on_each_pair's_order": {"agree": 2, "disagree": 0, "too_close_to_tell": 1}, "mean_difference": 0.9, "mean_absolute_difference_as_percent_of_the_mean_size": 0.8, "mean_absolute_difference_in_changes_between_members_as_percent_of_their_mean_size": 7.0}, "CCSD(T) against ωB97M-V": {"on_each_member's_sign": {"agree": 3, "disagree": 0}, "on_each_pair's_order": {"agree": 2, "disagree": 0, "too_close_to_tell": 1}, "mean_difference": 5.43, "mean_absolute_difference_as_percent_of_the_mean_size": 1.2, "mean_absolute_difference_in_changes_between_members_as_percent_of_their_mean_size": 10.2}}}, {"quantity": "the length of the bond that breaks, in Å", "methods_and_checks": ["Relaxed in PBE0-D3(BJ), in the DFT code. On 33 measured gas-phase bond lengths, PBE0-D3(BJ) is off by a mean of 0.009 Å (0.5%), and passes the marks that were set beforehand."], "members": [{"member": "CHF3", "PBE0-D3(BJ)": 1.332}, {"member": "SiHF3", "PBE0-D3(BJ)": 1.573}, {"member": "GeHF3", "PBE0-D3(BJ)": 1.702}]}]}